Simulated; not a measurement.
{"formula": "MgCd3Te4", "space_group": "P-43m", "property": "point defect", "of": {"defect": "Li on Mg's site"}, "method": {"name": "r²SCAN+rVV10 supercell at one k-point, searched from several starting structures in PBEsol, corrected for its size, and set against HSE06's band edges", "program": "VASP 6.6.1, with our DFT code for the band edges and the permittivity, and pydefect 0.10.1 for the correction", "known_error": "Twenty-four acceptors' levels were 0.26 eV from measured ones on average, and mostly too deep, and localised holes were up to 0.8 eV too deep; formation energies were 0.5 eV off for Schottky and Frenkel pairs, nearly all in halides, and a like calculation of neutral oxygen vacancies was 0.8 eV off."}, "notes": ["Charges from +1 to −1 were calculated, in a supercell of 48 atoms whose images lie 11.3 Å apart. There, at one mean-value k-point, away from Γ, VASP relaxed eight defect structures with PBEsol, and then, with r²SCAN+rVV10, the best at each charge that the defect held. A relaxation stops, often at its first step in the second functional, once it is predicted to gain under 4 meV more in the first or 8 meV in the second, and that gain is counted. One that runs out of steps may have up to 50 meV left. The size correction (after Kumagai and Oba) uses a static permittivity of 9.5.", "Only the nearest neighbours are listed, so longer bonds may be left out.", "The remaining notes are on the crystal's structure and ground state.", "The gap in r²SCAN+rVV10 is typically 20 to 30% too narrow, by our tests.", "With spin–orbit coupling a gap in r²SCAN+rVV10 is usually too narrow, so it needn't be nearer the real one than the gap without."], "caution": "Some of these results are doubtful; see the notes after them.", "structure": {"cell": {"a": 6.496}, "sites": [["Mg", "1a", 0, 0, 0], ["Cd", "3c", 0, 0.5, 0.5], ["Te", "4e", 0.2472, 0.2472, 0.2472]], "relaxed_in": "r²SCAN+rVV10", "starting_structure": "an ordered model of a disordered alloy, made by putting other elements into a structure from the Materials Project or the Crystallography Open Database and relaxing it with the learned potential PET-OMat"}, "values": {"host_band_gap_eV": 2.0, "stable_charges": [0, -1], "further_charges_may_be_stable": true, "transition_levels": [{"charges": "0/-1", "above_valence_band_eV": 0.13, "below_conduction_band_eV": 1.87, "kind": "hole localised at the defect"}], "formation_energy_with_fermi_level_at_valence_band_top_eV": {"+1": 1.26, "0": 1.09, "-1": 1.22}, "formation_energy_with_fermi_level_in_mid_gap_eV": 0.22, "growth_for_these_energies": {"favours_the_defect": "most", "chemical_potentials_from_elements_at_0_K_eV": {"Li": -1.72, "Mg": -1.97}, "in_equilibrium_with": ["solid CdTe from the Materials Project", "solid Li₂Te from the Materials Project", "solid MgTe₂ from the Materials Project"]}, "unpaired_electrons": {"0": 1, "-1": 0}}, "ground_state": {"method": "r²SCAN+rVV10", "program": "our DFT code", "energy_above_hull_meV_per_atom": 2, "magnetic_order": "none"}, "repeats": [{"of": "the study of a defect", "report": ["With r²SCAN+rVV10, our DFT code recomputed the charge states that are stable or nearly so, on VASP's structures, with its own PAW files and elemental energies. The conditions of growth, the permittivity and HSE06's shift of the band edges weren't recomputed. Our DFT code's orbitals weren't examined, so VASP's runs decide which states count, and which of them move with a band edge. VASP's values are in brackets. Counting from the valence-band top, it has (0/−1) at 0.14 eV (0.13 eV). The defect's formation energy in mid-gap is 0.24 eV (0.22 eV).", "VASP finds no donor level, and the states that our DFT code repeated give none.", "The repeat doesn't remove any doubt that the notes give."], "run_times": {"this_calculation": ["Our DFT code, r²SCAN+rVV10 single point, 4 runs (48 atoms, 1 k-point): from 15 s to 36 s (charged cell) on 4 vCPUs (AMD EPYC), summing to 96 s.", "Our DFT code, r²SCAN+rVV10 single point (48 atoms, 1 k-point, spin-polarised): 19 s on 16 vCPUs (AMD EPYC).", "pydefect, finite-size charge corrections, 3 runs: 2 to 3 s each on 4 vCPUs (AMD EPYC), summing to 8 s.", "Our DFT code, r²SCAN+rVV10 single point with band energies, 3 runs (8 atoms, 5×5×5 k-mesh): from 7 s (bands at 4 k-points) to 10 s (bands at 26 k-points) on 4 vCPUs (AMD EPYC), summing to 26 s.", "Together these used 14 vCPU-minutes."]}}], "notes_on_the_results": {"notes": ["Aligned by the mean electrostatic potential, HSE06's valence-band top lies 0.23 eV below r²SCAN+rVV10's, and its conduction-band bottom 0.15 eV above r²SCAN+rVV10's, whose gap is 1.61 eV with the supercell's settings. These values leave out spin–orbit coupling, which narrows the ground state's gap by 0.26 eV. Unless it is said below, a deep level stays put while those edges move, so its depth changes by that edge's shift.", "At the level (0/−1) the hole is localised on a single Te (one with 3 Cd and 1 Li neighbours). Its energy is taken from the orbital that it empties, in the distorted cell with that orbital filled, since r²SCAN would spread it out, and moves with the valence-band top from r²SCAN to HSE06. It isn't known whether the defect can turn positive, since no starting structure put a second hole into the first one's distortion.", "At a charge of −1, it has 4 Te at 2.71 Å, where Mg had 4 Te at 2.78 Å. At a charge of 0 the defect has the localised hole. 55% of its orbital is on one Te, with 7% on another Te, 4.4 Å away. The first Te's bond to Li, of 2.71 Å, lengthens by 0.50 Å, and its 3 bonds to Cd, of 2.79 Å, lengthen by 0.06 Å. The Te moves 0.42 Å relative to those neighbours.", "At a charge of +1 it or the atoms near it can rearrange, but the best such structure that was found misses being stable by 0.17 eV where it comes nearest: it has 4 Te at 2.59 to 2.77 Å, where Mg had 4 Te at 2.78 Å, and lies 0.5 Å off the site, and 2 Te atoms have moved 0.9 Å off their sites.", "These energies put the crystal 2 meV per atom above its competing phases of other formulas, which is within the functional's error, so it is taken as level with them, which narrows the chemical potentials' range or fixes them.", "These further numbers aren't settled. The distortion that traps the hole costs 0.39 eV, so that its light would peak at 1.48 eV.", "With the Fermi level less than 0.77 eV below the conduction-band bottom its energy is below zero, so it would form until it had pushed the Fermi level back."]}, "run_times": {"this_property": ["Our DFT code, r²SCAN single point, 2 runs (8 atoms): 6 s (32 k-points) and 10 s (128 k-points) on 4 vCPUs (AMD EPYC).", "Our DFT code, r²SCAN single point with band energies, 3 runs (8 atoms): from 8 s (32 k-points, bands at 8 k-points) to 9 s (32 k-points, bands at 19 k-points) on 4 vCPUs (AMD EPYC), summing to 25 s.", "Our DFT code, HSE06 single point with band energies (8 atoms, 32 k-points, bands at 1 k-point): 18 s on 16 vCPUs (AMD EPYC).", "Our DFT code, r²SCAN DFPT Γ-point phonons, permittivity and Born charges with their ground state (8 atoms, 54 k-points, 54-point k-mesh for the density and further k-points of its own for the field's response): 40 s on 16 vCPUs (AMD EPYC).", "pydefect, finite-size charge corrections, 10 runs: 2 to 3 s each on 4 vCPUs, summing to 21 s.", "Its runs, timed or not, include those on the perfect crystal, and any on an element, but not those behind its hull of competing phases."]}}